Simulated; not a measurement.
{"formula": "RbAu(IO3)4", "space_group": "C2", "property": "Pockels effect", "method": {"name": "r²SCAN perturbation theory for χ⁽²⁾, the Raman tensors, the Born charges and the vibrations at Γ, in a clamped cell at 0 K and at low optical frequency", "program": "The DFT code, with our own scripts for combining those by Veithen, Gonze and Ghosez's formula", "known_error": "In our tests on ten bulk crystals with gaps over 1.5 eV in r²SCAN, a main entry was typically 16% from the measured one and 0.6 to 1.3 times it, but three or four times off against films of AlN and GaN, and other entries were rougher."}, "notes": ["r is in Voigt's notation, with x along a, y along b and z normal to both. Symmetry gives the entries that aren't listed, and all change sign in the inverted crystal.", "Each largest value is over all polarisations of the light and directions of the field. The field's sense, which isn't given, is the one that makes r positive, and its parts' signs follow that.", "A field E changes the refractive index n by −n³rE/2.", "The electrons' and the ions' parts are given for the six largest entries only.", "The values leave out spin–orbit coupling.", "The remaining notes are on the crystal's structure and ground state.", "In our tests on compounds of Rh, Ir, Pd, Pt or Au with oxygen or a halogen, the gap in r²SCAN was typically 30 to 50% narrower than HSE06's, which may itself be too wide."], "structure": {"cell": {"a": 13.637, "b": 5.549, "c": 8.395, "beta": 108.8}, "sites": [["Rb", "2a", 0, 0.0008, 0], ["Au", "2b", 0, 0.1697, 0.5], ["I", "4c", 0.1544, 0.4753, 0.3453], ["I", "4c", 0.1782, 0.4261, 0.833], ["O", "4c", 0.0297, 0.5481, 0.1996], ["O", "4c", 0.1007, 0.1513, 0.7307], ["O", "4c", 0.1185, 0.1665, 0.409], ["O", "4c", 0.15, 0.6371, 0.5292], ["O", "4c", 0.199, 0.3009, 0.04], ["O", "4c", 0.2025, 0.8355, 0.1973]], "relaxed_in": "r²SCAN", "starting_structure": "a measured one from the Crystallography Open Database"}, "values": {"largest_r_pm_per_V": 9.05, "largest_n3r_pm_per_V": 67.8, "largest_n3r_over_the_permittivity_along_the_field_pm_per_V": 8.12, "of_the_largest_r": {"light_polarised": "at θ = 46° from z and φ = 90° from x", "field": "at θ = 34° from z and φ = 72° from x", "electrons_part_pm_per_V": 2.55, "ions_part_pm_per_V": 6.5, "clamped_permittivity_along_the_field": 9.42, "vibrations_that_give_most": [{"frequency_cm-1": 60, "part_pm_per_V": 1.46, "kinetic_energy": "53% on I and 40% on O"}]}, "of_the_largest_n3r": {"light_polarised": "at θ = 37° from z and φ = 87° from x", "field": "at θ = 35° from z and φ = 70° from x", "refractive_index": 1.981, "r_pm_per_V": 8.72, "electrons_part_pm_per_V": 2.43, "ions_part_pm_per_V": 6.3, "vibrations_that_give_most": [{"frequency_cm-1": 60, "part_pm_per_V": 1.3, "kinetic_energy": "53% on I and 40% on O"}]}, "of_the_largest_n3r_over_the_permittivity": {"light_polarised": "at θ = 34° from z and φ = 90° from x", "field": "at θ = 61° from z and φ = 80° from x", "refractive_index": 1.996, "r_pm_per_V": 7.62, "electrons_part_pm_per_V": 2.28, "ions_part_pm_per_V": 5.35, "clamped_permittivity_along_the_field": 7.47, "vibrations_that_give_most": [{"frequency_cm-1": 60, "part_pm_per_V": 0.79, "kinetic_energy": "53% on I and 40% on O"}]}, "r_pm_per_V": {"r43": -7.51, "r61": -6.18, "r22": -5.09, "r32": -4.51, "r12": -2.75, "r41": -1.52, "r63": 1.0, "r52": 0.4}, "electrons_parts_pm_per_V": {"r43": -2.14, "r61": -2.02, "r22": -1.73, "r32": -1.58, "r12": -1.6, "r41": 0.64}, "ions_parts_pm_per_V": {"r43": -5.37, "r61": -4.16, "r22": -3.36, "r32": -2.93, "r12": -1.15, "r41": -2.16}, "refractive_indices_for_light_polarised": {"along b": 1.803, "at θ = 78° from z and φ = 180° from x": 2.029, "at θ = 12° from z and φ = 0° from x": 2.108}}, "ground_state": {"method": "r²SCAN", "program": "dft", "energy_above_hull_meV_per_atom": 0, "magnetic_order": "none"}, "notes_on_the_results": {"notes": ["The electrons' response keeps r²SCAN's own gap, which is about 2.7 eV on its k-mesh, though a mesh can miss the band edges. The cell is clamped, as above its acoustic resonances, so the part that a piezoelectric strain adds is left out."]}, "run_times": {"this_property": ["r²SCAN DFPT Raman tensors and χ⁽²⁾ with their ground state (18 atoms, 48 k-points, further k-points of its own for the field's response): 1.8 min on 16 vCPUs (AMD EPYC).", "r²SCAN DFPT Γ-point phonons, permittivity and Born charges with their ground state (18 atoms, 50 k-points, further k-points of its own for the field's response): 60 s on 16 vCPUs (AMD EPYC).", "Together these used 45 vCPU-minutes."]}}